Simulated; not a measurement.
{"formula": "Ti2GeC", "space_group": "P6_3/mmc", "property": "the elastic constants, and the bulk, shear and Young's moduli", "method": {"name": "small strains, starting from the crystal as relaxed in PBE", "program": "our DFT code", "run_in": "PBE", "as_run": ["Our DFT code strained the relaxed crystal, in PBE."], "in_general": "The cell is strained slightly along each independent direction, its atoms are relaxed, and the elastic constants are read from the stresses, in the ground state's own method and magnetic order. The moduli are Hill's means for a dense polycrystal at 0 K. They say how a perfect crystal gives at first, and nothing of when it yields or breaks. Our DFT code, VASP or ABINIT gives the forces and stresses, and our own scripts fit the constants to them. Outside our DFT code they also relax the atoms, and they correct VASP's stress for its cutoff."}, "notes": ["Our DFT code strained the relaxed crystal, in PBE."], "structure": {"cell": {"a": 3.088, "c": 13.022}, "sites": [["Ti", "4f", "1/3", "2/3", 0.5887], ["Ge", "2c", "1/3", "2/3", 0.25], ["C", "2a", 0, 0, 0]], "relaxed_in": "PBE", "starting_structure": "a calculated one from the Materials Project"}, "values": {"bulk_modulus_in_GPa": 155, "shear_modulus_in_GPa": 107, "Young's_modulus_in_GPa": 260}, "notes_on_the_results": {"notes": ["Elastic constants in GPa (atoms relaxed under strains of about 2%, x along a and y in the plane of a and b): C₁₁ = 286, C₁₂ = 76.4, C₁₃ = 95.4, C₃₃ = 287, C₄₄ = 116.", "A polycrystal, by Hill's mean: bulk modulus 155 GPa, shear modulus 107 GPa, Young's modulus 260 GPa, Poisson's ratio 0.22."]}, "run_times": {"this_calculation": ["Our DFT code, PBE relaxation in a fixed cell for the elastic constants, 4 runs (8 atoms, 2,904 k-points): from 7 s (3 steps) to 59 s (4 steps) on 16 vCPUs (AMD EPYC), summing to 1.9 min."]}}